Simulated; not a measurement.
{"formula": "V3Pd6Pt2", "space_group": "P-1", "property": "altermagnetism and spin splitting", "method": {"name": "r²SCAN", "program": "dft", "known_error": "Its classing of a given order agreed with a second analysis for all 137 antiferromagnets in our tests, so it is as sure as the calculated order and structure."}, "notes": ["In the calculated order, spins are opposed in all of the V1–V2 pairs at 2.79 Å and in none of the V2–V2 pairs at 2.87 Å. An element's sites are numbered as they come in the structure. The real crystal's pattern can be another.", "The values leave out spin–orbit coupling.", "The remaining notes are on the crystal's structure and ground state.", "r²SCAN can give a metal moments that are too large, or that the real one lacks, and can choose the wrong order."], "structure": {"cell": {"a": 4.753, "b": 6.143, "c": 6.144, "alpha": 107.95, "beta": 97.01, "gamma": 104.82}, "sites": [["V", "1a", 0, 0, 0], ["V", "2i", 0.3755, 0.4644, 0.2618], ["Pd", "2i", 0.0841, 0.3629, 0.8194], ["Pd", "2i", 0.179, 0.7239, 0.6414], ["Pd", "2i", 0.2772, 0.1035, 0.4513], ["Pt", "2i", 0.4631, 0.8157, 0.087]], "relaxed_in": "r²SCAN", "starting_structure": "a calculated one from the Alexandria database"}, "values": {"is_altermagnet": false, "largest_spin_moment_within_a_sphere_μB": 1.58}, "ground_state": {"method": "r²SCAN", "program": "dft", "energy_above_hull_meV_per_atom": 72, "magnetic_order": "antiferromagnetic"}, "notes_on_the_results": {"notes": ["It isn't an altermagnet, since a translation takes one spin's atoms to the other's, which makes the two spins' bands the same at every k-point. None of the orders that were searched is one."]}}